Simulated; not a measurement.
{"formula": "NaBaAs", "space_group": "P-62m", "property": "spin–orbit splittings at the band edges", "method": {"name": "r²SCAN with spin–orbit coupling", "program": "dft", "known_error": "In our tests on 11 semiconductors with no atom heavier than tellurium, r²SCAN's split-off energies were typically 5% under the measured ones (in Carrier and Wei, arXiv:cond-mat/0403409), while its gaps are usually too narrow, and its spin splittings have had only one test against measurement (Sakano et al., arXiv:1205.3005)."}, "notes": ["The bands, and so the gap, were made self-consistent with spin–orbit coupling, with no atom moved.", "The remaining notes are on the crystal's structure and ground state.", "The gap in r²SCAN+rVV10 is typically 20 to 30% too narrow, by our tests."], "structure": {"cell": {"a": 8.062, "c": 4.769}, "sites": [["Na", "3f", 0.2414, 0, 0], ["Ba", "3g", 0.585, 0, 0.5], ["As", "1b", 0, 0, 0.5], ["As", "2c", "1/3", "2/3", 0]], "relaxed_in": "r²SCAN+rVV10", "starting_structure": "a calculated one, made by putting other elements into a structure from the Materials Project or the Crystallography Open Database and relaxing it with the learned potential PET-OMat"}, "values": {"r²SCAN_gap_without_the_coupling_eV": 1.19, "r²SCAN_gap_with_the_coupling_eV": 1.17, "valence_top_at": "Γ", "conduction_bottom_at": "Γ", "valence_spin_splitting_meV": 0, "valence_spin_splitting_coefficient_α_eV_Å": "under 0.05", "conduction_spin_splitting_meV": 0, "conduction_spin_splitting_coefficient_α_eV_Å": "under 0.05"}, "ground_state": {"method": "r²SCAN+rVV10", "program": "dft", "energy_above_hull_meV_per_atom": 0, "magnetic_order": "none"}, "notes_on_the_results": {"notes": ["Without the coupling, neither edge is a threefold level that lies clear of the other bands, so no split-off energy is given.", "Spins at the valence edge: the band's two branches lie within 1 meV of each other. Near Γ they have no splitting that is linear in k, or one with a coefficient under 0.05 eV Å.", "Spins at the conduction edge: the band's two branches lie within 1 meV of each other. Near Γ they have no splitting that is linear in k, or one with a coefficient under 0.05 eV Å."]}, "run_times": {"this_property": ["r²SCAN single point, 2 runs (9 atoms): 7 s (45 k-points) and 33 s (200 k-points) on 4 vCPUs (Intel Xeon).", "r²SCAN single point with band energies, 2 runs (9 atoms, 45 k-points): 7 s (bands at 3 k-points) and 26 s (bands at 49 k-points) on 4 vCPUs (Intel Xeon).", "r²SCAN+SOC single point with band energies (9 atoms, 45 k-points, with a search for the band edges over many further k-points): 33 s on 16 vCPUs (Intel Xeon).", "Together these used 14 vCPU-minutes."]}}